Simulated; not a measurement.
{"material": "amorphous Al₀.₇Mg₀.₃O₀.₉₈N₀.₂₅ on GaN", "family": "amorphous insulators on GaN and silicon carbide", "design": {"channel": "GaN", "host": "Al", "guest": "Mg", "share": 0.3, "nitrogen": 0.2}, "what": "one periodic stack of amorphous Al₀.₇Mg₀.₃O₀.₉₈N₀.₂₅ and GaN(0001), with two interfaces", "formula": "Al42Ga120Mg18H18N136O66", "method": "Quenched from the melt with the learned potential PET-MAD, and partly relaxed in r²SCAN with the channel's inner planes held. The barriers use this stack's line-up, HSE06 edges for the channel, and dielectric-dependent PBE0 edges for the vibrating glass. The channel is two mirrored halves, whose backs are capped with hydrogen and face each other across a gap.", "check_against_measurements": {"summary": "Barriers for holes were compared with 18 photoemission values from three groups, mostly of simple oxides on GaN. A change of insulator within one group's values was 0.63 eV off, against 1.03 eV for predicting no change, but among the metal oxides alone it was hardly better than predicting no change. Barriers for electrons failed the same check (1.6 eV off, no better than no change), and oxynitrides, the interface's own dipole and the other properties are unchecked.", "properties": {"barrier for holes": {"bar": "missed, with an error in a change of 0.63 eV, where 0.5 was allowed and predicting no change gives 1.03", "least_change_taken_as_resolved": "0.65 eV"}}, "failed": {"barrier for electrons": "an error in a change of 1.63 eV, against a bar of 0.50 and 1.60 for predicting no change"}}, "known_limit": "Against 12 measured cases on GaN and SiC, ten of this method's conduction edges were within about 0.8 eV, as often high as low. MgO's was about 3 eV too low, and that of an oxide of Al and Ti 1.5 eV too high. So a change in the barrier for electrons between insulators was no better than predicting none.", "caveats": ["By our own rule, a cell is partly crystallised if its cations' strongest Bragg peak is over half a perfect crystal's. Glassy ones have 0.15 to 0.4 of it, and some lie between.", "The hybrid's gaps of these glasses can miss those of real films by about 2 eV either way. Silica's is 9.9 eV against a measured 8.9 (Afanas'ev and Stesmans, 2000), and MgO's barriers on GaN are 2.3 eV for holes and 0.1 for electrons, against a measured 1.2 and 2.8 (Supardan and colleagues, 2019)."], "against_photoemission": "This very pair wasn't compared. In the check's Al₂O₃ on GaN, the insulator's conduction edge over the channel's valence edge is 0.13 eV above the median of 3 series of measurements (whose values span 0.8 eV), and the barrier for holes is within 0.1 eV of the median of 2 series of measurements (whose values span 0.8 eV). Nitrogen moves the valence edge, and this design may miss by another amount.", "quench_ps": 13.8, "partly_crystallised": false, "strongest_bragg_peak_of_the_cations": 0.25, "barriers_ev": {"electrons": 1.719, "holes": 0.701}, "r2scan_gap_at_one_k_point_ev": 1.421, "largest_force_left_ev_angstrom": 0.064, "structure_from_learned_potential": {"lattice_angstrom": [[9.567, 5.524, 0.0], [-9.567, 5.524, 0.0], [0.0, 0.0, 45.844]], "sites_fractional": [["Ga", 0.0061, 0.5016, 0.6091], ["Ga", 0.1642, 0.8297, 0.6108], ["Ga", 0.0054, 0.0038, 0.6154], ["Ga", 0.1655, 0.3317, 0.6124], ["Ga", 0.3328, 0.6673, 0.6117], ["Ga", 0.3306, 0.1622, 0.611], ["Ga", 0.4959, 0.4935, 0.6148], ["Ga", 0.6694, 0.8331, 0.6092], ["Ga", 0.4996, 0.0043, 0.611], ["Ga", 0.6805, 0.3404, 0.6143], ["Ga", 0.8331, 0.6682, 0.6127], ["Ga", 0.8342, 0.1646, 0.6081], ["N", 0.1687, 0.668, 0.5964], ["N", 0.3319, 0.9962, 0.5973], ["N", 0.1669, 0.1667, 0.5976], ["N", 0.334, 0.4999, 0.599], ["N", 0.5018, 0.8371, 0.5983], ["N", 0.5049, 0.3307, 0.6004], ["N", 0.6626, 0.661, 0.5986], ["N", 0.8379, 0.999, 0.5971], ["N", 0.6668, 0.1687, 0.598], ["N", 0.8387, 0.5052, 0.5978], ["N", 0.9994, 0.8353, 0.599], ["N", 0.0009, 0.3323, 0.5966], ["Ga", 0.1672, 0.6672, 0.5545], ["Ga", 0.333, 0.9994, 0.5549], ["Ga", 0.1657, 0.1661, 0.5556], ["Ga", 0.3337, 0.4997, 0.556], ["Ga", 0.4998, 0.8338, 0.5553], ["Ga", 0.501, 0.3333, 0.5565], ["Ga", 0.6658, 0.6648, 0.5557], ["Ga", 0.8351, 0.9997, 0.5549], ["Ga", 0.6662, 0.1674, 0.5551], ["Ga", 0.8336, 0.5007, 0.5553], ["Ga", 0.9995, 0.8341, 0.556], ["Ga", 0.0011, 0.3335, 0.5545], ["N", 0.0, 0.5, 0.5414], ["N", 0.1667, 0.8333, 0.5414], ["N", 0.0, 0.0, 0.5414], ["N", 0.1667, 0.3333, 0.5414], ["N", 0.3333, 0.6667, 0.5414], ["N", 0.3333, 0.1667, 0.5414], ["N", 0.5, 0.5, 0.5414], ["N", 0.6667, 0.8333, 0.5414], ["N", 0.5, 0.0, 0.5414], ["N", 0.6667, 0.3333, 0.5414], ["N", 0.8333, 0.6667, 0.5414], ["N", 0.8333, 0.1667, 0.5414], ["Ga", 0.0, 0.5, 0.4987], ["Ga", 0.1667, 0.8333, 0.4987], ["Ga", 0.0, 0.0, 0.4987], ["Ga", 0.1667, 0.3333, 0.4987], ["Ga", 0.3333, 0.6667, 0.4987], ["Ga", 0.3333, 0.1667, 0.4987], ["Ga", 0.5, 0.5, 0.4987], ["Ga", 0.6667, 0.8333, 0.4987], ["Ga", 0.5, 0.0, 0.4987], ["Ga", 0.6667, 0.3333, 0.4987], ["Ga", 0.8333, 0.6667, 0.4987], ["Ga", 0.8333, 0.1667, 0.4987], ["N", 0.1667, 0.6667, 0.4848], ["N", 0.3333, 1.0, 0.4848], ["N", 0.1667, 0.1667, 0.4848], ["N", 0.3333, 0.5, 0.4848], ["N", 0.5, 0.8333, 0.4848], ["N", 0.5, 0.3333, 0.4848], ["N", 0.6667, 0.6667, 0.4848], ["N", 0.8333, 1.0, 0.4848], ["N", 0.6667, 0.1667, 0.4848], ["N", 0.8333, 0.5, 0.4848], ["N", 0.0, 0.8333, 0.4848], ["N", 1.0, 0.3333, 0.4848], ["Ga", 0.1667, 0.6667, 0.4421], ["Ga", 0.3333, 1.0, 0.4421], ["Ga", 0.1667, 0.1667, 0.4421], ["Ga", 0.3333, 0.5, 0.4421], ["Ga", 0.5, 0.8333, 0.4421], ["Ga", 0.5, 0.3333, 0.4421], ["Ga", 0.6667, 0.6667, 0.4421], ["Ga", 0.8333, 1.0, 0.4421], ["Ga", 0.6667, 0.1667, 0.4421], ["Ga", 0.8333, 0.5, 0.4421], ["Ga", 0.0, 0.8333, 0.4421], ["Ga", 1.0, 0.3333, 0.4421], ["N", 0.0, 0.5, 0.4281], ["N", 0.1667, 0.8333, 0.4281], ["N", 0.0, 0.0, 0.4281], ["N", 0.1667, 0.3333, 0.4281], ["N", 0.3333, 0.6667, 0.4281], ["N", 0.3333, 0.1667, 0.4281], ["N", 0.5, 0.5, 0.4281], ["N", 0.6667, 0.8333, 0.4281], ["N", 0.5, 0.0, 0.4281], ["N", 0.6667, 0.3333, 0.4281], ["N", 0.8333, 0.6667, 0.4281], ["N", 0.8333, 0.1667, 0.4281], ["Ga", 0.0, 0.5, 0.3854], ["Ga", 0.1667, 0.8333, 0.3854], ["Ga", 0.0, 0.0, 0.3854], ["Ga", 0.1667, 0.3333, 0.3854], ["Ga", 0.3333, 0.6667, 0.3854], ["Ga", 0.3333, 0.1667, 0.3854], ["Ga", 0.5, 0.5, 0.3854], ["Ga", 0.6667, 0.8333, 0.3854], ["Ga", 0.5, 0.0, 0.3854], ["Ga", 0.6667, 0.3333, 0.3854], ["Ga", 0.8333, 0.6667, 0.3854], ["Ga", 0.8333, 0.1667, 0.3854], ["N", 0.1667, 0.6667, 0.3715], ["N", 0.3333, 1.0, 0.3715], ["N", 0.1667, 0.1667, 0.3715], ["N", 0.3333, 0.5, 0.3715], ["N", 0.5, 0.8333, 0.3715], ["N", 0.5, 0.3333, 0.3715], ["N", 0.6667, 0.6667, 0.3715], ["N", 0.8333, 1.0, 0.3715], ["N", 0.6667, 0.1667, 0.3715], ["N", 0.8333, 0.5, 0.3715], ["N", 0.0, 0.8333, 0.3715], ["N", 1.0, 0.3333, 0.3715], ["H", 0.3333, 1.0, 0.3492], ["H", 0.1667, 0.1667, 0.3492], ["H", 0.3333, 0.5, 0.3492], ["H", 0.5, 0.8333, 0.3492], ["H", 0.6667, 0.6667, 0.3492], ["H", 0.6667, 0.1667, 0.3492], ["H", 0.8333, 0.5, 0.3492], ["H", 0.0, 0.8333, 0.3492], ["H", 1.0, 0.3333, 0.3492], ["Ga", 0.9994, 0.5019, 0.9993], ["Ga", 0.1687, 0.8348, 0.9996], ["Ga", 0.9996, 1.0, 0.0029], ["Ga", 0.1654, 0.3305, 0.9981], ["Ga", 0.328, 0.6606, 0.0014], ["Ga", 0.3318, 0.1641, 0.9998], ["Ga", 0.4954, 0.4942, 0.0004], ["Ga", 0.6581, 0.8257, 0.9994], ["Ga", 0.4995, 0.994, 0.0003], ["Ga", 0.6654, 0.3269, 0.9974], ["Ga", 0.8308, 0.6643, 0.0014], ["Ga", 0.831, 0.166, 0.0012], ["N", 0.1641, 0.6663, 0.014], ["N", 0.3333, 0.9996, 0.014], ["N", 0.1664, 0.1661, 0.0143], ["N", 0.3295, 0.4953, 0.0142], ["N", 0.4935, 0.8261, 0.0152], ["N", 0.4993, 0.3293, 0.0133], ["N", 0.663, 0.6608, 0.0143], ["N", 0.8306, 0.9974, 0.0138], ["N", 0.6647, 0.1629, 0.0147], ["N", 0.8312, 0.4968, 0.0133], ["N", 0.9996, 0.8322, 0.0142], ["N", 0.9998, 0.3341, 0.013], ["Ga", 0.1664, 0.6667, 0.0567], ["Ga", 0.3337, 0.0002, 0.0565], ["Ga", 0.1676, 0.1676, 0.0569], ["Ga", 0.333, 0.4993, 0.0567], ["Ga", 0.4994, 0.8327, 0.057], ["Ga", 0.5005, 0.3327, 0.0561], ["Ga", 0.666, 0.666, 0.0567], ["Ga", 0.8322, 0.9995, 0.0568], ["Ga", 0.6661, 0.1665, 0.0567], ["Ga", 0.8327, 0.4987, 0.0562], ["Ga", 0.0004, 0.8329, 0.057], ["Ga", 0.0005, 0.3338, 0.0562], ["N", 0.0, 0.5, 0.0706], ["N", 0.1667, 0.8333, 0.0706], ["N", 0.0, 0.0, 0.0706], ["N", 0.1667, 0.3333, 0.0706], ["N", 0.3333, 0.6667, 0.0706], ["N", 0.3333, 0.1667, 0.0706], ["N", 0.5, 0.5, 0.0706], ["N", 0.6667, 0.8333, 0.0706], ["N", 0.5, 0.0, 0.0706], ["N", 0.6667, 0.3333, 0.0706], ["N", 0.8333, 0.6667, 0.0706], ["N", 0.8333, 0.1667, 0.0706], ["Ga", 0.0, 0.5, 0.1133], ["Ga", 0.1667, 0.8333, 0.1133], ["Ga", 0.0, 0.0, 0.1133], ["Ga", 0.1667, 0.3333, 0.1133], ["Ga", 0.3333, 0.6667, 0.1133], ["Ga", 0.3333, 0.1667, 0.1133], ["Ga", 0.5, 0.5, 0.1133], ["Ga", 0.6667, 0.8333, 0.1133], ["Ga", 0.5, 0.0, 0.1133], ["Ga", 0.6667, 0.3333, 0.1133], ["Ga", 0.8333, 0.6667, 0.1133], ["Ga", 0.8333, 0.1667, 0.1133], ["N", 0.1667, 0.6667, 0.1273], ["N", 0.3333, 1.0, 0.1273], ["N", 0.1667, 0.1667, 0.1273], ["N", 0.3333, 0.5, 0.1273], ["N", 0.5, 0.8333, 0.1273], ["N", 0.5, 0.3333, 0.1273], ["N", 0.6667, 0.6667, 0.1273], ["N", 0.8333, 1.0, 0.1273], ["N", 0.6667, 0.1667, 0.1273], ["N", 0.8333, 0.5, 0.1273], ["N", 0.0, 0.8333, 0.1273], ["N", 1.0, 0.3333, 0.1273], ["Ga", 0.1667, 0.6667, 0.17], ["Ga", 0.3333, 1.0, 0.17], ["Ga", 0.1667, 0.1667, 0.17], ["Ga", 0.3333, 0.5, 0.17], ["Ga", 0.5, 0.8333, 0.17], ["Ga", 0.5, 0.3333, 0.17], ["Ga", 0.6667, 0.6667, 0.17], ["Ga", 0.8333, 1.0, 0.17], ["Ga", 0.6667, 0.1667, 0.17], ["Ga", 0.8333, 0.5, 0.17], ["Ga", 0.0, 0.8333, 0.17], ["Ga", 1.0, 0.3333, 0.17], ["N", 0.0, 0.5, 0.1839], ["N", 0.1667, 0.8333, 0.1839], ["N", 0.0, 0.0, 0.1839], ["N", 0.1667, 0.3333, 0.1839], ["N", 0.3333, 0.6667, 0.1839], ["N", 0.3333, 0.1667, 0.1839], ["N", 0.5, 0.5, 0.1839], ["N", 0.6667, 0.8333, 0.1839], ["N", 0.5, 0.0, 0.1839], ["N", 0.6667, 0.3333, 0.1839], ["N", 0.8333, 0.6667, 0.1839], ["N", 0.8333, 0.1667, 0.1839], ["Ga", 0.0, 0.5, 0.2266], ["Ga", 0.1667, 0.8333, 0.2266], ["Ga", 0.0, 0.0, 0.2266], ["Ga", 0.1667, 0.3333, 0.2266], ["Ga", 0.3333, 0.6667, 0.2266], ["Ga", 0.3333, 0.1667, 0.2266], ["Ga", 0.5, 0.5, 0.2266], ["Ga", 0.6667, 0.8333, 0.2266], ["Ga", 0.5, 0.0, 0.2266], ["Ga", 0.6667, 0.3333, 0.2266], ["Ga", 0.8333, 0.6667, 0.2266], ["Ga", 0.8333, 0.1667, 0.2266], ["N", 0.1667, 0.6667, 0.2406], ["N", 0.3333, 1.0, 0.2406], ["N", 0.1667, 0.1667, 0.2406], ["N", 0.3333, 0.5, 0.2406], ["N", 0.5, 0.8333, 0.2406], ["N", 0.5, 0.3333, 0.2406], ["N", 0.6667, 0.6667, 0.2406], ["N", 0.8333, 1.0, 0.2406], ["N", 0.6667, 0.1667, 0.2406], ["N", 0.8333, 0.5, 0.2406], ["N", 0.0, 0.8333, 0.2406], ["N", 1.0, 0.3333, 0.2406], ["H", 0.3333, 1.0, 0.2628], ["H", 0.1667, 0.1667, 0.2628], ["H", 0.3333, 0.5, 0.2628], ["H", 0.5, 0.8333, 0.2628], ["H", 0.6667, 0.6667, 0.2628], ["H", 0.6667, 0.1667, 0.2628], ["H", 0.8333, 0.5, 0.2628], ["H", 0.0, 0.8333, 0.2628], ["H", 1.0, 0.3333, 0.2628], ["Mg", 0.5253, 0.9131, 0.8277], ["Al", 0.9591, 0.9896, 0.8894], ["O", 0.0516, 0.6409, 0.9062], ["O", 0.671, 0.1211, 0.9079], ["Al", 0.0236, 0.9199, 0.8265], ["Al", 0.898, 0.3324, 0.6649], ["O", 0.1348, 0.7167, 0.7529], ["O", 0.8645, 0.6125, 0.8625], ["O", 0.49, 0.0228, 0.6549], ["Al", 0.7851, 0.4153, 0.7709], ["O", 0.1331, 0.1199, 0.9046], ["Mg", 0.1343, 0.2959, 0.8795], ["O", 0.1989, 0.3741, 0.8394], ["O", 0.66, 0.7282, 0.75], ["O", 0.7591, 0.9974, 0.6981], ["O", 0.3101, 0.8288, 0.6971], ["Al", 0.362, 0.1716, 0.829], ["Al", 0.6034, 0.1935, 0.6739], ["Mg", 0.2665, 0.0667, 0.8838], ["O", 0.1734, 0.1012, 0.8322], ["O", 0.8362, 0.1624, 0.649], ["O", 0.2057, 0.558, 0.7001], ["O", 0.7108, 0.9716, 0.8454], ["Al", 0.2514, 0.6849, 0.7769], ["Al", 0.0094, 0.7616, 0.8807], ["O", 0.6786, 0.8517, 0.6496], ["Al", 0.006, 0.7494, 0.7709], ["Al", 0.0015, 0.8371, 0.9479], ["Mg", 0.6407, 0.6709, 0.675], ["O", 0.3143, 0.4119, 0.9047], ["Mg", 0.5093, 0.3259, 0.9369], ["O", 0.8459, 0.5954, 0.7562], ["O", 0.8271, 0.1653, 0.9593], ["Al", 0.015, 0.3322, 0.7825], ["Al", 0.7912, 0.5211, 0.6771], ["Mg", 0.8334, 0.1717, 0.7234], ["Mg", 0.8198, 0.5048, 0.9388], ["O", 0.3132, 0.1539, 0.958], ["N", 0.2677, 0.2995, 0.7006], ["Mg", 0.5109, 0.8526, 0.6671], ["Mg", 0.9992, 0.3387, 0.9414], ["Al", 0.2989, 0.9691, 0.6713], ["Al", 0.4998, 0.5212, 0.8238], ["Mg", 0.0252, 0.5205, 0.7257], ["Al", 0.4862, 0.1008, 0.7814], ["O", 0.7162, 0.2107, 0.8593], ["O", 0.6451, 0.5434, 0.8033], ["O", 0.4688, 0.2155, 0.6893], ["O", 0.1577, 0.8117, 0.6521], ["Al", 0.9314, 0.5812, 0.8302], ["O", 0.4798, 0.6638, 0.9185], ["O", 0.8194, 0.6645, 0.6535], ["Al", 0.6603, 0.1489, 0.9455], ["Al", 0.9912, 0.0375, 0.7692], ["O", 0.9706, 0.8423, 0.9111], ["O", 0.5242, 0.562, 0.861], ["O", 0.4777, 0.9509, 0.8675], ["Al", 0.8733, 0.0682, 0.8292], ["Mg", 0.9821, 0.828, 0.6782], ["O", 0.6878, 0.1959, 0.7059], ["O", 0.6115, 0.0969, 0.8041], ["N", 0.1124, 0.2315, 0.7758], ["Al", 0.3203, 0.811, 0.88], ["O", 0.8201, 0.4222, 0.8092], ["N", 0.6435, 0.8163, 0.9594], ["O", 0.8958, 0.2209, 0.8104], ["O", 0.0078, 0.0013, 0.9596], ["N", 0.3235, 0.7769, 0.8104], ["Al", 0.2282, 0.8547, 0.8242], ["Al", 0.7518, 0.2413, 0.8222], ["O", 0.4443, 0.6184, 0.8037], ["O", 0.9031, 0.358, 0.7551], ["O", 0.039, 0.4932, 0.6491], ["O", 0.9523, 0.8814, 0.8607], ["Al", 0.4637, 0.3772, 0.6875], ["O", 0.8147, 0.9873, 0.9055], ["O", 0.034, 0.3778, 0.9006], ["Al", 0.7656, 0.0809, 0.8792], ["N", 0.6473, 0.5014, 0.7025], ["O", 0.6631, 0.5047, 0.916], ["N", 0.0321, 0.7649, 0.8107], ["O", 0.0436, 0.5311, 0.8449], ["O", 0.0126, 0.5191, 0.9576], ["Mg", 0.5427, 0.2052, 0.728], ["O", 0.3313, 0.8175, 0.92], ["Al", 0.4803, 0.8013, 0.9425], ["N", 0.3949, 0.3288, 0.8105], ["O", 0.4463, 0.1917, 0.8616], ["Mg", 0.2235, 0.9168, 0.7329], ["Al", 0.1615, 0.6813, 0.9396], ["Al", 0.5283, 0.399, 0.7818], ["Al", 0.165, 0.1634, 0.9434], ["Al", 0.3644, 0.7097, 0.7131], ["N", 0.671, 0.314, 0.9566], ["O", 0.177, 0.9832, 0.6961], ["O", 0.8477, 0.6831, 0.9603], ["O", 0.4958, 0.4866, 0.6552], ["O", 0.4752, 0.4792, 0.9595], ["O", 0.418, 0.1051, 0.9124], ["N", 0.1682, 0.3237, 0.9566], ["O", 0.1432, 0.5068, 0.7864], ["Al", 0.1725, 0.1327, 0.6744], ["Al", 0.1669, 0.383, 0.6862], ["O", 0.4509, 0.4612, 0.7553], ["N", 0.7392, 0.3531, 0.6552], ["N", 0.5019, 0.9841, 0.9592], ["Mg", 0.2652, 0.3155, 0.7447], ["O", 0.0517, 0.919, 0.7581], ["Mg", 0.8142, 0.9859, 0.9466], ["Al", 0.4034, 0.5742, 0.8852], ["Mg", 0.6773, 0.5402, 0.8754], ["O", 0.343, 0.0339, 0.8072], ["N", 0.1662, 0.84, 0.9574], ["O", 0.1575, 0.3087, 0.6518], ["Al", 0.492, 0.6317, 0.767], ["Al", 0.3317, 0.4843, 0.9407], ["Al", 0.8316, 0.0086, 0.6641], ["O", 0.3088, 0.6426, 0.9587], ["O", 0.2857, 0.1067, 0.6493], ["Al", 0.733, 0.6305, 0.7315], ["O", 0.9539, 0.1298, 0.8642], ["N", 0.9934, 0.0064, 0.6574], ["O", 0.8544, 0.0252, 0.748], ["O", 0.8242, 0.7841, 0.7079], ["Al", 0.1616, 0.6586, 0.6696], ["O", 0.5237, 0.7402, 0.6991], ["O", 0.3274, 0.6985, 0.6507], ["Al", 0.2065, 0.2677, 0.8126], ["Al", 0.749, 0.8785, 0.725], ["Mg", 0.2367, 0.5688, 0.8288], ["O", 0.9263, 0.9768, 0.8056], ["Al", 0.3489, 0.9772, 0.9409], ["O", 0.4093, 0.0312, 0.7479], ["Al", 0.5461, 0.1242, 0.8807], ["Mg", 0.6404, 0.6483, 0.9392], ["N", 0.2848, 0.6325, 0.8733], ["N", 0.1934, 0.8648, 0.8651], ["Al", 0.0924, 0.5331, 0.8812], ["N", 0.5976, 0.2936, 0.7674], ["O", 0.9698, 0.5996, 0.6924], ["O", 0.9847, 0.3207, 0.6971], ["O", 0.3762, 0.6872, 0.7508]]}, "structure_after_r2scan": {"lattice_angstrom": [[9.567, 5.524, 0.0], [-9.567, 5.524, 0.0], [0.0, 0.0, 45.844]], "sites_fractional": [["Ga", 0.0061, 0.5021, 0.6094], ["Ga", 0.1642, 0.8306, 0.611], ["Ga", 0.0058, 0.0053, 0.6156], ["Ga", 0.1662, 0.3324, 0.6127], ["Ga", 0.3317, 0.6678, 0.6115], ["Ga", 0.331, 0.1633, 0.6112], ["Ga", 0.4963, 0.4943, 0.6148], ["Ga", 0.6695, 0.8342, 0.6094], ["Ga", 0.5, 0.0057, 0.6112], ["Ga", 0.6812, 0.3418, 0.6144], ["Ga", 0.8334, 0.6696, 0.6128], ["Ga", 0.8342, 0.1651, 0.6085], ["N", 0.1679, 0.6687, 0.5963], ["N", 0.3322, 0.997, 0.5975], ["N", 0.1677, 0.168, 0.5977], ["N", 0.3342, 0.5007, 0.599], ["N", 0.5018, 0.838, 0.5984], ["N", 0.5051, 0.3315, 0.6002], ["N", 0.663, 0.6624, 0.5987], ["N", 0.8381, 0.0, 0.5972], ["N", 0.6673, 0.1697, 0.598], ["N", 0.8394, 0.5065, 0.5979], ["N", 0.9999, 0.8365, 0.599], ["N", 0.0012, 0.3328, 0.5968], ["Ga", 0.167, 0.6673, 0.5546], ["Ga", 0.333, 0.9995, 0.5551], ["Ga", 0.1658, 0.1664, 0.5557], ["Ga", 0.3336, 0.4997, 0.5561], ["Ga", 0.4999, 0.8341, 0.5554], ["Ga", 0.5011, 0.3334, 0.5566], ["Ga", 0.6658, 0.665, 0.5558], ["Ga", 0.8352, 0.9999, 0.5551], ["Ga", 0.6662, 0.1675, 0.5553], ["Ga", 0.8337, 0.501, 0.5555], ["Ga", 0.9996, 0.8343, 0.5561], ["Ga", 0.0012, 0.3336, 0.5547], ["N", 0.0, 0.5, 0.5414], ["N", 0.1667, 0.8333, 0.5414], ["N", 0.0, 0.0, 0.5414], ["N", 0.1667, 0.3333, 0.5414], ["N", 0.3333, 0.6667, 0.5414], ["N", 0.3333, 0.1667, 0.5414], ["N", 0.5, 0.5, 0.5414], ["N", 0.6667, 0.8333, 0.5414], ["N", 0.5, 0.0, 0.5414], ["N", 0.6667, 0.3333, 0.5414], ["N", 0.8333, 0.6667, 0.5414], ["N", 0.8333, 0.1667, 0.5414], ["Ga", 0.0, 0.5, 0.4987], ["Ga", 0.1667, 0.8333, 0.4987], ["Ga", 0.0, 0.0, 0.4987], ["Ga", 0.1667, 0.3333, 0.4987], ["Ga", 0.3333, 0.6667, 0.4987], ["Ga", 0.3333, 0.1667, 0.4987], ["Ga", 0.5, 0.5, 0.4987], ["Ga", 0.6667, 0.8333, 0.4987], ["Ga", 0.5, 0.0, 0.4987], ["Ga", 0.6667, 0.3333, 0.4987], ["Ga", 0.8333, 0.6667, 0.4987], ["Ga", 0.8333, 0.1667, 0.4987], ["N", 0.1667, 0.6667, 0.4848], ["N", 0.3333, 1.0, 0.4848], ["N", 0.1667, 0.1667, 0.4848], ["N", 0.3333, 0.5, 0.4848], ["N", 0.5, 0.8333, 0.4848], ["N", 0.5, 0.3333, 0.4848], ["N", 0.6667, 0.6667, 0.4848], ["N", 0.8333, 1.0, 0.4848], ["N", 0.6667, 0.1667, 0.4848], ["N", 0.8333, 0.5, 0.4848], ["N", 0.0, 0.8333, 0.4848], ["N", 1.0, 0.3333, 0.4848], ["Ga", 0.1667, 0.6667, 0.4421], ["Ga", 0.3333, 1.0, 0.4421], ["Ga", 0.1667, 0.1667, 0.4421], ["Ga", 0.3333, 0.5, 0.4421], ["Ga", 0.5, 0.8333, 0.4421], ["Ga", 0.5, 0.3333, 0.4421], ["Ga", 0.6667, 0.6667, 0.4421], ["Ga", 0.8333, 1.0, 0.4421], ["Ga", 0.6667, 0.1667, 0.4421], ["Ga", 0.8333, 0.5, 0.4421], ["Ga", 0.0, 0.8333, 0.4421], ["Ga", 1.0, 0.3333, 0.4421], ["N", 0.0, 0.5, 0.4281], ["N", 0.1667, 0.8333, 0.4281], ["N", 0.0, 0.0, 0.4281], ["N", 0.1667, 0.3333, 0.4281], ["N", 0.3333, 0.6667, 0.4281], ["N", 0.3333, 0.1667, 0.4281], ["N", 0.5, 0.5, 0.4281], ["N", 0.6667, 0.8333, 0.4281], ["N", 0.5, 0.0, 0.4281], ["N", 0.6667, 0.3333, 0.4281], ["N", 0.8333, 0.6667, 0.4281], ["N", 0.8333, 0.1667, 0.4281], ["Ga", 0.0, 0.5, 0.3854], ["Ga", 0.1667, 0.8333, 0.3854], ["Ga", 0.0, 0.0, 0.3854], ["Ga", 0.1667, 0.3333, 0.3854], ["Ga", 0.3333, 0.6667, 0.3854], ["Ga", 0.3333, 0.1667, 0.3854], ["Ga", 0.5, 0.5, 0.3854], ["Ga", 0.6667, 0.8333, 0.3854], ["Ga", 0.5, 0.0, 0.3854], ["Ga", 0.6667, 0.3333, 0.3854], ["Ga", 0.8333, 0.6667, 0.3854], ["Ga", 0.8333, 0.1667, 0.3854], ["N", 0.1667, 0.6667, 0.3715], ["N", 0.3333, 1.0, 0.3715], ["N", 0.1667, 0.1667, 0.3715], ["N", 0.3333, 0.5, 0.3715], ["N", 0.5, 0.8333, 0.3715], ["N", 0.5, 0.3333, 0.3715], ["N", 0.6667, 0.6667, 0.3715], ["N", 0.8333, 1.0, 0.3715], ["N", 0.6667, 0.1667, 0.3715], ["N", 0.8333, 0.5, 0.3715], ["N", 0.0, 0.8333, 0.3715], ["N", 1.0, 0.3333, 0.3715], ["H", 0.3333, 1.0, 0.3492], ["H", 0.1667, 0.1667, 0.3492], ["H", 0.3333, 0.5, 0.3492], ["H", 0.5, 0.8333, 0.3492], ["H", 0.6667, 0.6667, 0.3492], ["H", 0.6667, 0.1667, 0.3492], ["H", 0.8333, 0.5, 0.3492], ["H", 0.0, 0.8333, 0.3492], ["H", 1.0, 0.3333, 0.3492], ["Ga", 0.0002, 0.5041, 0.9993], ["Ga", 0.1695, 0.8372, 0.9996], ["Ga", 0.0002, 0.0021, 0.0028], ["Ga", 0.1665, 0.3328, 0.9981], ["Ga", 0.3284, 0.6627, 0.0014], ["Ga", 0.3327, 0.1662, 0.9997], ["Ga", 0.496, 0.4958, 0.0003], ["Ga", 0.6584, 0.8276, 0.9992], ["Ga", 0.5006, 0.9963, 0.0003], ["Ga", 0.6665, 0.3292, 0.9973], ["Ga", 0.8317, 0.6663, 0.0013], ["Ga", 0.8318, 0.168, 0.0012], ["N", 0.1649, 0.6685, 0.0141], ["N", 0.3343, 0.0018, 0.014], ["N", 0.1673, 0.168, 0.0143], ["N", 0.3306, 0.4977, 0.0142], ["N", 0.494, 0.828, 0.0152], ["N", 0.4999, 0.3311, 0.0133], ["N", 0.6638, 0.6627, 0.0141], ["N", 0.8315, 0.9994, 0.0138], ["N", 0.6659, 0.165, 0.0147], ["N", 0.8323, 0.4991, 0.0134], ["N", 0.0003, 0.8344, 0.0142], ["N", 0.0007, 0.3362, 0.013], ["Ga", 0.1664, 0.667, 0.0566], ["Ga", 0.3338, 0.0005, 0.0564], ["Ga", 0.1677, 0.1678, 0.0567], ["Ga", 0.333, 0.4996, 0.0566], ["Ga", 0.4993, 0.8329, 0.0569], ["Ga", 0.5006, 0.3329, 0.056], ["Ga", 0.666, 0.6661, 0.0565], ["Ga", 0.8323, 0.9997, 0.0566], ["Ga", 0.6662, 0.1668, 0.0566], ["Ga", 0.8328, 0.499, 0.0561], ["Ga", 0.0004, 0.8332, 0.0569], ["Ga", 0.0006, 0.3341, 0.0561], ["N", 0.0, 0.5, 0.0706], ["N", 0.1667, 0.8333, 0.0706], ["N", 0.0, 0.0, 0.0706], ["N", 0.1667, 0.3333, 0.0706], ["N", 0.3333, 0.6667, 0.0706], ["N", 0.3333, 0.1667, 0.0706], ["N", 0.5, 0.5, 0.0706], ["N", 0.6667, 0.8333, 0.0706], ["N", 0.5, 0.0, 0.0706], ["N", 0.6667, 0.3333, 0.0706], ["N", 0.8333, 0.6667, 0.0706], ["N", 0.8333, 0.1667, 0.0706], ["Ga", 0.0, 0.5, 0.1133], ["Ga", 0.1667, 0.8333, 0.1133], ["Ga", 0.0, 0.0, 0.1133], ["Ga", 0.1667, 0.3333, 0.1133], ["Ga", 0.3333, 0.6667, 0.1133], ["Ga", 0.3333, 0.1667, 0.1133], ["Ga", 0.5, 0.5, 0.1133], ["Ga", 0.6667, 0.8333, 0.1133], ["Ga", 0.5, 0.0, 0.1133], ["Ga", 0.6667, 0.3333, 0.1133], ["Ga", 0.8333, 0.6667, 0.1133], ["Ga", 0.8333, 0.1667, 0.1133], ["N", 0.1667, 0.6667, 0.1273], ["N", 0.3333, 1.0, 0.1273], ["N", 0.1667, 0.1667, 0.1273], ["N", 0.3333, 0.5, 0.1273], ["N", 0.5, 0.8333, 0.1273], ["N", 0.5, 0.3333, 0.1273], ["N", 0.6667, 0.6667, 0.1273], ["N", 0.8333, 1.0, 0.1273], ["N", 0.6667, 0.1667, 0.1273], ["N", 0.8333, 0.5, 0.1273], ["N", 0.0, 0.8333, 0.1273], ["N", 1.0, 0.3333, 0.1273], ["Ga", 0.1667, 0.6667, 0.17], ["Ga", 0.3333, 1.0, 0.17], ["Ga", 0.1667, 0.1667, 0.17], ["Ga", 0.3333, 0.5, 0.17], ["Ga", 0.5, 0.8333, 0.17], ["Ga", 0.5, 0.3333, 0.17], ["Ga", 0.6667, 0.6667, 0.17], ["Ga", 0.8333, 1.0, 0.17], ["Ga", 0.6667, 0.1667, 0.17], ["Ga", 0.8333, 0.5, 0.17], ["Ga", 0.0, 0.8333, 0.17], ["Ga", 1.0, 0.3333, 0.17], ["N", 0.0, 0.5, 0.1839], ["N", 0.1667, 0.8333, 0.1839], ["N", 0.0, 0.0, 0.1839], ["N", 0.1667, 0.3333, 0.1839], ["N", 0.3333, 0.6667, 0.1839], ["N", 0.3333, 0.1667, 0.1839], ["N", 0.5, 0.5, 0.1839], ["N", 0.6667, 0.8333, 0.1839], ["N", 0.5, 0.0, 0.1839], ["N", 0.6667, 0.3333, 0.1839], ["N", 0.8333, 0.6667, 0.1839], ["N", 0.8333, 0.1667, 0.1839], ["Ga", 0.0, 0.5, 0.2266], ["Ga", 0.1667, 0.8333, 0.2266], ["Ga", 0.0, 0.0, 0.2266], ["Ga", 0.1667, 0.3333, 0.2266], ["Ga", 0.3333, 0.6667, 0.2266], ["Ga", 0.3333, 0.1667, 0.2266], ["Ga", 0.5, 0.5, 0.2266], ["Ga", 0.6667, 0.8333, 0.2266], ["Ga", 0.5, 0.0, 0.2266], ["Ga", 0.6667, 0.3333, 0.2266], ["Ga", 0.8333, 0.6667, 0.2266], ["Ga", 0.8333, 0.1667, 0.2266], ["N", 0.1667, 0.6667, 0.2406], ["N", 0.3333, 1.0, 0.2406], ["N", 0.1667, 0.1667, 0.2406], ["N", 0.3333, 0.5, 0.2406], ["N", 0.5, 0.8333, 0.2406], ["N", 0.5, 0.3333, 0.2406], ["N", 0.6667, 0.6667, 0.2406], ["N", 0.8333, 1.0, 0.2406], ["N", 0.6667, 0.1667, 0.2406], ["N", 0.8333, 0.5, 0.2406], ["N", 0.0, 0.8333, 0.2406], ["N", 1.0, 0.3333, 0.2406], ["H", 0.3333, 1.0, 0.2628], ["H", 0.1667, 0.1667, 0.2628], ["H", 0.3333, 0.5, 0.2628], ["H", 0.5, 0.8333, 0.2628], ["H", 0.6667, 0.6667, 0.2628], ["H", 0.6667, 0.1667, 0.2628], ["H", 0.8333, 0.5, 0.2628], ["H", 0.0, 0.8333, 0.2628], ["H", 1.0, 0.3333, 0.2628], ["Mg", 0.5302, 0.9151, 0.8275], ["Al", 0.9607, 0.9941, 0.8894], ["O", 0.0514, 0.6444, 0.9067], ["O", 0.6738, 0.1257, 0.9079], ["Al", 0.032, 0.9297, 0.8269], ["Al", 0.8983, 0.3333, 0.6654], ["O", 0.1401, 0.7244, 0.7531], ["O", 0.867, 0.6189, 0.8627], ["O", 0.4907, 0.0259, 0.6549], ["Al", 0.7917, 0.421, 0.7711], ["O", 0.134, 0.1227, 0.905], ["Mg", 0.1367, 0.3008, 0.8794], ["O", 0.2014, 0.3828, 0.8397], ["O", 0.6708, 0.7403, 0.7495], ["O", 0.7656, 0.9967, 0.6992], ["O", 0.3129, 0.8321, 0.6967], ["Al", 0.3707, 0.1831, 0.8293], ["Al", 0.6053, 0.1965, 0.6742], ["Mg", 0.2701, 0.0743, 0.8833], ["O", 0.1821, 0.1121, 0.8333], ["O", 0.8351, 0.1628, 0.6493], ["O", 0.2039, 0.5605, 0.7004], ["O", 0.7165, 0.9774, 0.845], ["Al", 0.2576, 0.6925, 0.7771], ["Al", 0.012, 0.7677, 0.8807], ["O", 0.6787, 0.855, 0.6498], ["Al", 0.0123, 0.7579, 0.7713], ["Al", 0.0017, 0.8399, 0.9477], ["Mg", 0.6376, 0.6725, 0.6752], ["O", 0.3162, 0.4127, 0.9044], ["Mg", 0.5108, 0.3279, 0.9363], ["O", 0.8531, 0.601, 0.7561], ["O", 0.8283, 0.1676, 0.9593], ["Al", 0.0228, 0.34, 0.7827], ["Al", 0.7934, 0.5262, 0.677], ["Mg", 0.8395, 0.1771, 0.7235], ["Mg", 0.8224, 0.5086, 0.9381], ["O", 0.3139, 0.1568, 0.9581], ["N", 0.2728, 0.3056, 0.7011], ["Mg", 0.5058, 0.8503, 0.667], ["Mg", 0.0009, 0.3424, 0.9413], ["Al", 0.3, 0.9711, 0.6715], ["Al", 0.5124, 0.5371, 0.8239], ["Mg", 0.0294, 0.534, 0.7268], ["Al", 0.4916, 0.1078, 0.7819], ["O", 0.7211, 0.2151, 0.8594], ["O", 0.6576, 0.5525, 0.8045], ["O", 0.4736, 0.2213, 0.6898], ["O", 0.1576, 0.8141, 0.6522], ["Al", 0.9333, 0.5883, 0.8303], ["O", 0.4764, 0.6622, 0.9193], ["O", 0.8217, 0.6687, 0.6534], ["Al", 0.662, 0.1525, 0.9453], ["Al", 0.0072, 0.0517, 0.7702], ["O", 0.97, 0.8455, 0.9111], ["O", 0.5291, 0.5721, 0.8614], ["O", 0.4825, 0.955, 0.8677], ["Al", 0.8795, 0.0756, 0.8293], ["Mg", 0.9877, 0.8322, 0.678], ["O", 0.6916, 0.1984, 0.7059], ["O", 0.617, 0.102, 0.804], ["N", 0.125, 0.2441, 0.7765], ["Al", 0.3241, 0.8162, 0.8802], ["O", 0.8259, 0.4273, 0.8093], ["N", 0.6434, 0.8188, 0.9593], ["O", 0.9015, 0.2272, 0.8103], ["O", 0.0086, 0.0041, 0.9598], ["N", 0.3277, 0.7837, 0.8108], ["Al", 0.2339, 0.8627, 0.8246], ["Al", 0.7569, 0.2464, 0.8222], ["O", 0.4638, 0.6388, 0.8036], ["O", 0.9102, 0.3655, 0.7552], ["O", 0.0389, 0.4934, 0.6492], ["O", 0.9575, 0.8883, 0.8608], ["Al", 0.4671, 0.382, 0.6878], ["O", 0.8141, 0.9888, 0.9052], ["O", 0.0352, 0.3819, 0.9006], ["Al", 0.7673, 0.0846, 0.8789], ["N", 0.6511, 0.5091, 0.7024], ["O", 0.6644, 0.5078, 0.9158], ["N", 0.0375, 0.7731, 0.8112], ["O", 0.0453, 0.5389, 0.8454], ["O", 0.0148, 0.5226, 0.9578], ["Mg", 0.5484, 0.2113, 0.7284], ["O", 0.3331, 0.8212, 0.9203], ["Al", 0.4791, 0.8028, 0.9427], ["N", 0.4046, 0.3423, 0.8113], ["O", 0.4543, 0.2002, 0.8619], ["Mg", 0.228, 0.9267, 0.7335], ["Al", 0.1627, 0.6849, 0.9397], ["Al", 0.5391, 0.4103, 0.7827], ["Al", 0.1662, 0.1661, 0.9434], ["Al", 0.3643, 0.7112, 0.713], ["N", 0.6731, 0.3174, 0.9566], ["O", 0.1807, 0.9882, 0.6962], ["O", 0.8491, 0.6855, 0.9603], ["O", 0.4981, 0.487, 0.6549], ["O", 0.4768, 0.481, 0.9596], ["O", 0.4199, 0.1088, 0.9124], ["N", 0.1703, 0.3272, 0.9566], ["O", 0.149, 0.515, 0.7867], ["Al", 0.1761, 0.1391, 0.6743], ["Al", 0.1696, 0.3862, 0.6865], ["O", 0.4642, 0.4746, 0.756], ["N", 0.741, 0.3564, 0.6553], ["N", 0.5038, 0.9872, 0.9593], ["Mg", 0.2774, 0.3298, 0.7453], ["O", 0.0617, 0.9292, 0.7587], ["Mg", 0.8139, 0.9881, 0.9462], ["Al", 0.4038, 0.5762, 0.8853], ["Mg", 0.6793, 0.5445, 0.8752], ["O", 0.3492, 0.0438, 0.8077], ["N", 0.1673, 0.8439, 0.9574], ["O", 0.1631, 0.3106, 0.6521], ["Al", 0.5026, 0.6459, 0.7667], ["Al", 0.3346, 0.487, 0.9403], ["Al", 0.8323, 0.01, 0.6646], ["O", 0.3092, 0.6469, 0.9592], ["O", 0.2886, 0.1102, 0.6495], ["Al", 0.7391, 0.636, 0.7315], ["O", 0.9572, 0.1353, 0.8645], ["N", 0.9954, 0.0099, 0.6574], ["O", 0.8723, 0.0407, 0.7488], ["O", 0.8411, 0.7914, 0.7092], ["Al", 0.1596, 0.6594, 0.6698], ["O", 0.5138, 0.7301, 0.6972], ["O", 0.3232, 0.6997, 0.6501], ["Al", 0.2163, 0.2801, 0.8134], ["Al", 0.7763, 0.8923, 0.7267], ["Mg", 0.236, 0.5758, 0.8296], ["O", 0.9367, 0.9876, 0.8059], ["Al", 0.3504, 0.9804, 0.9408], ["O", 0.4146, 0.0383, 0.7483], ["Al", 0.55, 0.1289, 0.8806], ["Mg", 0.6412, 0.6505, 0.9391], ["N", 0.2857, 0.6366, 0.8742], ["N", 0.1973, 0.8702, 0.8655], ["Al", 0.0927, 0.5378, 0.8816], ["N", 0.6033, 0.301, 0.7679], ["O", 0.9734, 0.604, 0.692], ["O", 0.9872, 0.3199, 0.6967], ["O", 0.3811, 0.6941, 0.7508]]}, "definitions": "The barrier for holes is the channel's valence edge less the insulator's, and that for electrons is the insulator's conduction edge less the channel's. By our own rule, the glass's valence edge passes over one filled level for every 20 anions, which in oxides usually puts it 0.2 to 0.7 eV under the highest, and with nitrogen can put it further. Its conduction edge passes over up to as many empty levels that are spread over fewer than ten atoms.", "run_times": ["r²SCAN and HSE06 on the channel's crystal (4 atoms): 11 s on 16 vCPUs (Intel Xeon).", "melt, quench and vibrations of the glass with PET-MAD, 6 runs (127 atoms): 2,707 to 2,852 s each on 4 vCPUs (AMD EPYC).", "r²SCAN relaxation of the glass in the DFT code, 6 runs (127 atoms): 159 to 229 s each on 16 vCPUs (AMD EPYC, Intel Xeon).", "levels of the glass in the DFT code, once with HSE06 and twice with dielectric-dependent PBE0, 6 runs (127 atoms): 179 to 374 s each on 16 vCPUs (AMD EPYC).", "melt and quench of the insulator on the channel with PET-MAD, 10 runs (310 atoms): 842 to 1,916 s each on 16 vCPUs (AMD EPYC, Intel Xeon).", "r²SCAN relaxation of the stack in the DFT code, 10 runs (400 atoms): 292 to 769 s each on 16 vCPUs (AMD EPYC, Intel Xeon)."]}